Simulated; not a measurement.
{"material": "amorphous SiO₂/largely crystalline HfO₂ with an oxide layer of 50% Ga and 50% Sc, at 3.6×10¹⁴ cations/cm²", "family": "thinner and thicker dipole layers between amorphous silica and largely crystalline hafnia", "design": {"dopant": "Sc", "codopant": "Ga", "share": 50, "cations": 4}, "added_cations_1e14_per_cm2": {"Ga": 1.81, "Sc": 1.81}, "method": "Learned potentials made this structure. NEP89 quenched the two films, and PET-MAD relaxed them, and then, with every mass set to 25 u, melted the middle of the stack at 5000 K, held it at 3200 K for 4.5 ps, cooled it to 1400 K in 9 ps and then to 100 K, and relaxed it. r²SCAN at 500 eV (PAW, Γ point, dipole correction) then relaxed it for up to 12 steps, towards 0.12 eV/Å. Atoms tagged 0 stayed where the potentials put them, and those tagged 2 moved as one body. The undoped stacks' and crystalline oxides' values were calculated beforehand in the DFT code, with the same PAW files. A threshold shift is the vacuum step of a blank, which is the same stack with a layer of HfO₂, less this stack's. The blank's layer has as many cations as this one. What HSE06 adds to the blank is taken from a blank with eight. No cell was tested for whether bonds still join the silica to the hafnia.", "check_against_measurements": "At this dose the method failed its check. With La, Al and Y, mean shifts from the blank were 0.165 V off, where predicting no shift gives 0.166, though the three came out in the measured order. From the stack with no layer, which wasn't the check's zero, they were 0.05 V off. The measured values were interpolated or scaled from other doses, and the other elements and quantities are unchecked at this one. No measured shift was compared for Ga. Measured with Sc alone, in other stacks: −0.05 V for a whole film of its oxide, with fixed charge taken out (Adachi et al., ECS Transactions 11(4), 157, 2007).", "limits": "There is no silicon channel, gate metal or fixed charge, and the layer was put at the interface by hand. The potentials have no explicit long-range electrostatics. PET-MAD's energies favour large dipoles more than r²SCAN's do, so it probably exaggerates differences between layers. The slab's free faces can set its gap. The melt's height is fixed by an assumed volume for each oxide, which the added thickness mostly repeats.", "note": "This is one small glass. Its step scatters from glass to glass by 0.6 to 1.2 V, depending on the layer, so only the mean of many is a prediction. A state's shares are as the DFT code divides it among the atoms, and another division would give other shares.", "zero_of_the_shifts": "The blank only adds HfO₂ to HfO₂, which should shift nothing, yet its vacuum step lies 0.21 ± 0.05 V from that of the stack with no layer, for an unknown cause. So the zero of these shifts is unsure by about that much, and those from the blank were mostly more negative than the measured ones. This layer's mean shift is negative from the blank and positive from the stack with no layer, so the calculation doesn't show which way it moves a threshold.", "threshold_shift_of_all_cells_V": {"mean": -0.055, "standard_error": 0.077, "cells": 127, "mean_from_the_stack_with_no_layer": 0.153}, "r2SCAN": {"vacuum_step_hafnia_less_silica_eV": -1.55, "slab_gap_eV": 4.362, "highest_filled_state_shares": {"Si": 0.0, "O": 0.95, "Hf": 0.05, "Ga": 0.0, "Sc": 0.0}, "lowest_empty_state_shares": {"Si": 0.01, "O": 0.24, "Hf": 0.16, "Ga": 0.01, "Sc": 0.58}, "threshold_shift_V": -0.106, "largest_force_left_eV_per_angstrom": 0.103, "dopants": {"Ga": {"effective_coordination_number": 5.32, "oxygen_bond_angstrom": 1.97, "share_of_its_oxygens_on_Si": 0.2, "share_of_its_oxygens_on_Hf": 0.9}, "Sc": {"effective_coordination_number": 4.2, "oxygen_bond_angstrom": 2.047, "share_of_its_oxygens_on_Si": 0.38, "share_of_its_oxygens_on_Hf": 0.62}}, "Si_O_Si_bridges": 42, "oxygens_on_one_Si": 12, "O_O_bonds": 0}, "structure_from_the_learned_potentials": {"cell_angstrom": [10.5, 10.5, 28.0], "elements": "Si O O Si O O Si O O O O O O O O O O O Si Si O Si O O O O Si Si O O Si O O Si Si O Si O Si Si O O O O Si Si O O O O O O O Si Si O O O Si Si Si O O Si O O O Si O O O Si O O O O Hf O O O O Hf O O O O Hf O O O O O O Hf O Hf O O Hf O O O O Hf Hf Hf Hf Hf O Hf Hf Hf Hf O Hf Hf Hf O Hf O O O O Hf O Hf O O O O O O O O O O Hf O O Hf O Hf O O Ga Sc Ga O O O O O O Sc", "tags": "0010011010001101100100001001101110110010011110000110110111001001011101011112112111121122221212222122122211212111212211221112211122121222112221121111111111", "positions_angstrom": [[9.808, 4.388, 6.284], [6.827, 3.411, 8.078], [10.326, 7.166, 14.75], [0.954, 9.727, 6.732], [6.502, 7.398, 5.736], [4.743, 6.84, 10.334], [2.888, 4.479, 9.448], [2.878, 5.903, 8.64], [8.45, 7.562, 10.077], [0.759, 0.532, 5.746], [5.803, 4.938, 6.288], [9.678, 7.114, 7.74], [1.059, 9.974, 16.708], [6.03, 0.948, 13.001], [9.866, 4.404, 7.899], [3.235, 8.52, 9.351], [8.177, 1.487, 11.855], [4.779, 7.23, 7.573], [6.358, 0.833, 6.72], [9.462, 1.683, 10.906], [8.28, 4.0, 5.89], [10.03, 7.358, 6.176], [0.396, 3.266, 5.792], [7.738, 0.859, 7.618], [1.064, 6.975, 12.272], [0.888, 8.255, 6.05], [6.811, 3.658, 6.482], [8.078, 7.314, 11.623], [3.281, 0.512, 13.731], [4.859, 0.7, 7.436], [0.006, 4.109, 9.339], [2.016, 9.855, 11.329], [6.732, 3.376, 12.587], [3.263, 0.778, 7.87], [5.838, 3.414, 9.369], [2.638, 4.938, 11.028], [3.914, 7.117, 8.916], [10.159, 9.804, 7.754], [6.704, 4.798, 11.865], [6.037, 6.415, 6.931], [4.265, 3.652, 8.897], [8.035, 5.722, 11.993], [6.401, 4.608, 10.292], [1.557, 3.612, 9.098], [5.161, 7.059, 11.885], [0.844, 1.93, 6.597], [7.196, 6.24, 8.09], [6.655, 10.052, 5.739], [10.175, 5.834, 5.61], [10.419, 2.07, 17.016], [0.165, 5.395, 10.33], [2.39, 1.992, 7.16], [0.262, 1.56, 11.807], [6.632, 1.928, 11.851], [7.415, 8.677, 6.133], [9.152, 8.068, 12.539], [9.506, 3.09, 10.119], [3.295, 0.676, 9.485], [9.21, 0.554, 8.266], [8.287, 7.394, 8.508], [10.329, 2.017, 15.352], [6.299, 2.237, 5.875], [8.869, 8.301, 5.489], [3.313, 9.79, 10.374], [10.222, 1.77, 7.796], [0.65, 4.492, 12.834], [5.973, 2.088, 10.365], [1.156, 5.423, 11.649], [7.6, 8.695, 7.775], [9.21, 0.471, 9.855], [2.43, 9.941, 7.4], [0.092, 7.839, 13.258], [6.306, 9.751, 14.88], [5.469, 5.595, 12.521], [7.968, 8.271, 17.065], [6.295, 8.971, 22.5], [4.519, 6.407, 18.304], [2.793, 0.048, 18.947], [2.797, 8.974, 22.502], [0.698, 4.902, 16.807], [2.783, 7.039, 17.119], [6.458, 4.097, 16.941], [6.28, 0.286, 18.778], [4.541, 6.568, 20.498], [2.876, 5.29, 18.937], [1.251, 1.485, 14.741], [4.54, 2.571, 22.074], [9.793, 6.532, 22.459], [1.043, 9.293, 20.689], [2.793, 3.719, 22.511], [6.402, 5.583, 18.743], [6.291, 1.278, 22.445], [5.141, 3.122, 18.013], [2.794, 10.408, 20.968], [1.036, 1.323, 20.489], [6.295, 10.409, 20.972], [4.539, 1.318, 20.488], [5.072, 5.727, 16.383], [9.795, 10.412, 20.975], [9.795, 8.976, 22.506], [8.193, 5.339, 16.776], [4.544, 9.291, 20.683], [8.044, 1.322, 20.492], [4.545, 7.825, 22.078], [1.019, 0.824, 18.278], [7.265, 1.142, 14.832], [1.041, 2.57, 22.079], [4.782, 9.711, 13.412], [6.288, 3.719, 22.502], [3.722, 6.89, 15.282], [8.278, 6.625, 18.287], [1.203, 6.165, 18.207], [8.046, 7.825, 22.079], [2.447, 5.727, 14.606], [6.292, 5.159, 20.978], [2.792, 5.16, 20.984], [6.287, 9.53, 16.991], [3.603, 8.945, 15.163], [1.044, 7.827, 22.084], [9.791, 1.28, 22.449], [4.657, 0.347, 16.637], [8.057, 3.033, 17.91], [6.581, 2.856, 15.42], [9.793, 5.162, 20.985], [8.047, 6.571, 20.497], [1.389, 0.395, 12.846], [9.644, 0.225, 18.834], [10.256, 7.578, 17.854], [8.044, 4.045, 20.692], [8.047, 9.294, 20.686], [5.257, 8.171, 17.975], [2.794, 6.532, 22.455], [7.686, 0.526, 16.715], [2.789, 1.277, 22.44], [1.043, 4.046, 20.697], [6.297, 6.529, 22.449], [2.757, 0.248, 15.764], [2.6, 1.737, 17.201], [4.539, 4.042, 20.686], [8.042, 2.573, 22.079], [9.791, 3.722, 22.511], [4.359, 1.374, 18.344], [4.576, 9.729, 11.389], [1.039, 6.573, 20.501], [9.569, 3.967, 17.173], [0.577, 5.158, 14.693], [8.051, 1.245, 18.47], [9.779, 5.258, 18.872], [9.823, 3.547, 15.163], [9.233, 1.039, 14.657], [6.588, 7.902, 11.931], [0.611, 9.309, 13.712], [4.315, 7.693, 13.133], [9.944, 8.654, 16.306]]}, "structure_after_r2SCAN": {"cell_angstrom": [10.5, 10.5, 28.0], "elements": "Si O O Si O O Si O O O O O O O O O O O Si Si O Si O O O O Si Si O O Si O O Si Si O Si O Si Si O O O O Si Si O O O O O O O Si Si O O O Si Si Si O O Si O O O Si O O O Si O O O O Hf O O O O Hf O O O O Hf O O O O O O Hf O Hf O O Hf O O O O Hf Hf Hf Hf Hf O Hf Hf Hf Hf O Hf Hf Hf O Hf O O O O Hf O Hf O O O O O O O O O O Hf O O Hf O Hf O O Ga Sc Ga O O O O O O Sc", "tags": "0010011010001101100100001001101110110010011110000110110111001001011101011112112111121122221212222122122211212111212211221112211122121222112221121111111111", "positions_angstrom": [[9.808, 4.388, 6.284], [6.827, 3.411, 8.078], [10.344, 7.09, 14.701], [0.954, 9.727, 6.732], [6.502, 7.398, 5.736], [4.781, 6.8, 10.277], [2.888, 4.474, 9.431], [2.878, 5.903, 8.64], [8.45, 7.559, 10.078], [0.759, 0.532, 5.746], [5.803, 4.938, 6.288], [9.678, 7.114, 7.74], [1.152, 9.83, 16.545], [6.042, 0.866, 12.894], [9.866, 4.404, 7.899], [3.215, 8.502, 9.317], [8.213, 1.487, 11.899], [4.779, 7.23, 7.573], [6.358, 0.833, 6.72], [9.48, 1.688, 10.906], [8.28, 4.0, 5.89], [10.03, 7.358, 6.176], [0.396, 3.266, 5.792], [7.738, 0.859, 7.618], [1.055, 6.926, 12.235], [0.888, 8.255, 6.05], [6.811, 3.658, 6.482], [8.082, 7.293, 11.619], [3.334, 0.369, 13.608], [4.859, 0.7, 7.436], [0.01, 4.102, 9.328], [2.025, 9.808, 11.272], [6.718, 3.343, 12.542], [3.263, 0.778, 7.87], [5.838, 3.407, 9.356], [2.657, 4.93, 11.01], [3.914, 7.117, 8.916], [10.159, 9.804, 7.754], [6.722, 4.768, 11.843], [6.037, 6.415, 6.931], [4.265, 3.652, 8.897], [8.048, 5.698, 11.978], [6.402, 4.6, 10.276], [1.56, 3.596, 9.097], [5.17, 7.004, 11.821], [0.844, 1.93, 6.597], [7.196, 6.24, 8.09], [6.655, 10.052, 5.739], [10.175, 5.834, 5.61], [10.524, 1.944, 16.879], [0.182, 5.42, 10.267], [2.39, 1.992, 7.16], [0.309, 1.529, 11.747], [6.646, 1.899, 11.806], [7.415, 8.677, 6.133], [9.153, 8.05, 12.539], [9.505, 3.099, 10.126], [3.3, 0.676, 9.48], [9.21, 0.554, 8.266], [8.287, 7.394, 8.508], [10.448, 1.894, 15.219], [6.299, 2.237, 5.875], [8.869, 8.301, 5.489], [3.324, 9.768, 10.331], [10.222, 1.77, 7.796], [0.611, 4.412, 12.706], [6.015, 2.065, 10.315], [1.16, 5.396, 11.591], [7.6, 8.695, 7.775], [9.184, 0.486, 9.855], [2.43, 9.941, 7.4], [0.103, 7.786, 13.231], [6.441, 9.564, 14.668], [5.487, 5.564, 12.501], [8.015, 8.073, 16.905], [6.387, 8.747, 22.27], [4.607, 6.186, 18.078], [2.9, -0.177, 18.713], [2.889, 8.75, 22.272], [0.778, 4.743, 16.616], [2.864, 6.858, 16.927], [6.554, 3.897, 16.697], [6.382, 0.079, 18.545], [4.633, 6.344, 20.268], [2.953, 5.086, 18.713], [1.4, 1.434, 14.644], [4.632, 2.346, 21.844], [9.885, 6.308, 22.229], [1.135, 9.069, 20.459], [2.885, 3.495, 22.281], [6.49, 5.369, 18.52], [6.383, 1.054, 22.215], [5.234, 2.957, 17.788], [2.886, 10.184, 20.738], [1.128, 1.098, 20.259], [6.387, 10.185, 20.742], [4.631, 1.094, 20.258], [5.142, 5.507, 16.148], [9.886, 10.188, 20.745], [9.887, 8.752, 22.276], [8.274, 5.152, 16.553], [4.636, 9.067, 20.453], [8.136, 1.098, 20.262], [4.637, 7.6, 21.848], [1.13, 0.661, 18.105], [7.448, 0.925, 14.604], [1.133, 2.346, 21.849], [4.848, 9.611, 13.289], [6.38, 3.495, 22.272], [3.796, 6.727, 15.094], [8.349, 6.42, 18.075], [1.295, 6.004, 18.003], [8.138, 7.601, 21.849], [2.466, 5.639, 14.413], [6.384, 4.935, 20.748], [2.884, 4.936, 20.754], [6.345, 9.338, 16.765], [3.744, 8.809, 15.078], [1.136, 7.602, 21.854], [9.883, 1.056, 22.219], [4.784, 0.236, 16.424], [8.125, 2.823, 17.704], [6.734, 2.595, 15.24], [9.885, 4.938, 20.755], [8.139, 6.346, 20.267], [1.406, 0.335, 12.791], [9.742, -0.006, 18.597], [10.312, 7.406, 17.712], [8.136, 3.82, 20.462], [8.139, 9.069, 20.456], [5.321, 7.959, 17.727], [2.886, 6.307, 22.225], [7.854, 0.26, 16.487], [2.881, 1.053, 22.21], [1.134, 3.822, 20.467], [6.388, 6.305, 22.219], [2.865, 0.093, 15.628], [2.701, 1.6, 17.07], [4.631, 3.818, 20.456], [8.134, 2.349, 21.849], [9.883, 3.497, 22.281], [4.46, 1.222, 18.141], [4.619, 9.66, 11.282], [1.131, 6.349, 20.271], [9.643, 3.793, 17.007], [0.592, 5.064, 14.56], [8.153, 1.031, 18.232], [9.861, 5.034, 18.652], [9.875, 3.388, 14.999], [9.436, 0.844, 14.503], [6.583, 7.869, 11.924], [0.68, 9.23, 13.66], [4.248, 7.625, 12.995], [9.96, 8.594, 16.25]]}, "run_times": ["melt and quench of 2 cells with the learned potential PET-MAD, 64 runs (154 atoms): 1,962 to 5,348 s each on 4 vCPUs (AMD EPYC, Intel Xeon).", "r²SCAN relaxation, 128 runs (154 atoms): 89 to 797 s each on 16 vCPUs (AMD EPYC, Intel Xeon).", "HSE06 single point, 4 runs (154 atoms): 390 to 873 s each on 16 vCPUs (AMD EPYC, Intel Xeon)."]}